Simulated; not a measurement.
{"formula": "CsCu2Br2Cl", "space_group": "Cmcm", "property": "Bader charges", "method": {"name": "r²SCAN+rVV10, with Bader's analysis of the density", "program": "our DFT code", "known_error": "In our tests on over 100 crystals, our DFT code's and VASP's mean charges of an element differed by 0.01 e in the median, and by about 0.3 e at most, in perchlorates, where our DFT code's match a calculation with all the electrons."}, "notes": ["A Bader charge is not an oxidation state: in a salt it's usually smaller, and in an alloy it also counts how the atoms share the space.", "Our own script averages the atoms' charges, and gives any maximum of the density on a bond between two like atoms of a non-metal or metalloid to those atoms.", "The remaining notes are on the crystal's structure and ground state.", "r²SCAN binds monovalent Cu in halides too weakly against divalent Cu and the metal, by 0.3 to 0.5 eV for each Cu atom in our tests against measurement. So it makes the real CuCl, CuBr and CuI unstable, and halides with less Cu too stable.", "r²SCAN+rVV10 puts Cu's and Ag's filled d levels too high, so such a compound's gap is typically 1 to 2 eV too narrow, and can close."], "structure": {"cell": {"a": 9.703, "b": 11.875, "c": 5.582}, "sites": [["Cs", "4c", 0, 0.1705, 0.25], ["Cu", "8e", 0.3648, 0, 0], ["Br", "8g", 0.2232, 0.8782, 0.25], ["Cl", "4c", 0, 0.6224, 0.25]], "relaxed_in": "r²SCAN+rVV10", "starting_structure": "a calculated one from the Open Quantum Materials Database"}, "values": {"mean_charges_e": {"Cs": 0.85, "Cu": 0.53, "Br": -0.64, "Cl": -0.64}, "mean_basin_volumes_Å3": {"Cs": 37.0, "Cu": 13.9, "Br": 35.4, "Cl": 25.4}}, "ground_state": {"method": "r²SCAN+rVV10", "program": "our DFT code", "energy_above_hull_meV_per_atom": 21, "magnetic_order": "none"}, "run_times": {"this_property": ["Our DFT code, r²SCAN+rVV10 single point with Bader charges (12 atoms, 120 k-points): 39 s on 4 vCPUs (Intel Xeon)."]}}